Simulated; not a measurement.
{"material": "monolayer BiOI on IrTe₂", "family": "contacts to monolayer semiconductors", "design": {"channel": "BiOI", "contact": "IrTe2", "face": null}, "system": "monolayer BiOI on IrTe₂", "channel": "BiOI", "contact": "IrTe₂", "contact_structure": "1T", "contact_face": "(0001)", "method": "One unstrained sheet on a slab of the contact, relaxed in r²SCAN+rVV10 by our DFT code, with 0.1 eV of Gaussian smearing, from a structure that the learned potential PET-MAD had chosen and relaxed. The Fermi level and the electrostatic potential are from r²SCAN+rVV10 single points in our DFT code. The work of separation is from r²SCAN+rVV10 single points on the whole and its two parts, in our DFT code. The free sheet's HSE06 band edges, from our DFT code, with spin–orbit shifts from HSE06 runs with and without the coupling in our DFT code, are placed by the electrostatic potential at the sheet's innermost atoms. The values are the cells' weighted mean. The contact's top face has distorted and its underside hasn't, so the change in the vacuum level is counted from that top face, with the sheet removed and the contact's atoms left in place. That face's work function is from a single point on each bare slab, in r²SCAN+rVV10 in our DFT code, and wasn't checked against experiment. The check against measurements used spin–orbit shifts from r²SCAN+rVV10 in VASP, and wasn't repeated with the shifts that are used here.", "check_against_measurements": {"summary": "Against published spectra of 18 monolayers on clean conductors (such as those of Bruix et al.), hole barriers were 0.20 eV off (root mean square, and 0.64 at worst), and the change from one channel to another 0.13 eV off, while three monolayer transistors' electron barriers (Xing et al. and Liu et al.) were 0.16 to 0.63 eV under the calculated ones. The change from one contact to another is much less sure: in those spectra it was 0.23 eV off, no better than predicting no change (0.20), and in devices, mostly of thicker flakes that were calculated as one sheet, it was 0.34 eV off against 0.42, a gain that rests on one laboratory's series, with only 5 of 14 large calculated changes measured at half their size or more. One more measured contact gave no result, as its relaxation didn't settle. A later comparison, with one spectrum each of MoSSe, WSSe, PtTe₂, phosphorene, arsenene and PbI₂ (such as that of Sakano et al.), was worse: their hole barriers were 0.38 eV off (0.73 for phosphorene), and a change of channel 0.41 eV, against 0.73 for predicting none. Beyond those, only the dichalcogenides of Mo and W, PtSe₂, InSe and GaSe were compared. The other properties, the metallic compounds and most of the other contacts weren't.", "properties": {"electron barrier": {"bar": "missed, with an error of 0.23 eV in a change of contact in spectra, against 0.20 for predicting no change, though it met the bar in devices and, over all the spectra, for a change of channel", "least_change_taken_as_resolved": "0.45 eV"}, "hole barrier": {"bar": "missed, with an error of 0.23 eV in a change of contact in spectra, against 0.20 for predicting no change, though it met the bar in devices and, over all the spectra, for a change of channel", "least_change_taken_as_resolved": "0.45 eV"}}, "failed": {"a barrier's change between two contacts, against spectra": "an error in a change of 0.23 eV, against a bar of 0.40 and 0.20 for predicting no change, though it beat that against devices"}}, "limits": "This is an ideal, clean and static contact to an undoped sheet, unlike a metal that is evaporated straight onto one. The free sheet's edges are moved rigidly, which leaves out the contact's screening of the gap and the mixing of their states. Barriers read from transistors can be far lower. Only pure Fe, Co and Ni have spin, and no charge density wave is looked for, though a contact's free top layer can relax into one. The sheet can shift one thin slab's work function by up to about 0.3 eV.", "definitions": "The electron barrier is the sheet's conduction edge less the Fermi level, and the hole barrier the Fermi level less its valence edge. The spacing is between the two facing planes of atoms. The work of separation parts the two without letting either relax.", "free_sheet": {"structure": "matlockite type", "lattice_A": [3.984, 3.984], "ionisation_energy_eV": 6.767, "electron_affinity_eV": 4.824}, "values": {"electron_barrier_eV": -0.055, "hole_barrier_eV": 1.998, "work_function_of_slab_underside_eV": 5.126, "work_function_of_bare_top_face_eV": 4.944, "vacuum_level_change_on_adding_sheet_eV": -0.143, "rigid_work_of_separation_J_per_m2": 0.243, "spacing_between_outer_planes_A": 3.611}, "cells": [{"contact_thickness": "2 layers", "contact_strains": [0.0107, -0.0275], "area_A2": 79.38, "weight": 0.655, "values": {"electron_barrier_eV": -0.059, "hole_barrier_eV": 2.002, "work_function_of_slab_underside_eV": 5.154, "work_function_of_bare_top_face_eV": 4.91, "vacuum_level_change_on_adding_sheet_eV": -0.114, "rigid_work_of_separation_J_per_m2": 0.236, "spacing_between_outer_planes_A": 3.646}, "largest_force_eV_per_A": 0.033, "structure_from_learned_potential": {"cell_A": [[3.984, 0.0, 0.0], [0.0, 19.922, 0.0], [0.0, 0.0, 32.074]], "symbols": ["Bi", "I", "Bi", "O", "O", "I", "Bi", "I", "Bi", "O", "O", "I", "Bi", "I", "Bi", "O", "O", "I", "Bi", "I", "Bi", "O", "O", "I", "Bi", "I", "Bi", "O", "O", "I", "Te", "Te", "Te", "Te", "Te", "Te", "Ir", "Ir", "Ir", "Ir", "Ir", "Ir", "Te", "Te", "Te", "Te", "Te", "Te", "Te", "Te", "Te", "Te", "Te", "Te", "Ir", "Ir", "Ir", "Ir", "Ir", "Ir", "Te", "Te", "Te", "Te", "Te", "Te"], "positions_A": [[2.405, 5.428, 23.198], [4.398, 7.415, 25.073], [4.394, 7.412, 20.748], [2.407, 7.414, 21.969], [4.396, 5.427, 21.967], [2.393, 5.432, 18.833], [2.408, 9.402, 23.202], [4.404, 11.401, 25.074], [4.401, 11.394, 20.766], [2.412, 11.398, 21.974], [4.402, 9.408, 21.972], [2.424, 9.392, 18.864], [2.419, 13.392, 23.208], [4.408, 15.385, 25.071], [4.404, 15.383, 20.768], [2.416, 15.384, 21.971], [4.405, 13.393, 21.973], [2.389, 13.4, 18.871], [2.41, 17.386, 23.202], [4.398, 19.371, 25.065], [4.393, 19.376, 20.763], [2.408, 19.372, 21.973], [4.407, 17.378, 21.969], [2.46, 17.404, 18.859], [2.405, 21.377, 23.195], [4.394, 23.355, 25.074], [4.396, 23.369, 20.747], [2.397, 23.363, 21.965], [4.392, 21.372, 21.966], [2.348, 21.37, 18.868], [1.646, 16.592, 15.251], [0.318, 13.411, 15.477], [2.234, 10.162, 15.202], [0.232, 6.686, 15.301], [2.261, 3.196, 15.303], [-0.342, -0.058, 15.58], [-0.361, 15.404, 13.872], [2.354, 12.565, 13.97], [0.247, 8.978, 13.911], [2.229, 5.474, 13.948], [0.287, 1.919, 13.969], [1.605, 19.004, 14.062], [1.666, 14.54, 12.376], [0.334, 11.288, 12.616], [2.242, 7.766, 12.591], [0.235, 4.309, 12.653], [2.236, 1.086, 12.458], [-0.351, 17.803, 12.665], [1.992, 16.602, 9.813], [0.0, 13.282, 9.813], [1.992, 9.961, 9.813], [0.0, 6.641, 9.813], [1.992, 3.32, 9.813], [0.0, 0.0, 9.813], [0.0, 15.495, 8.445], [1.992, 12.175, 8.445], [0.0, 8.854, 8.445], [1.992, 5.534, 8.445], [0.0, 2.214, 8.445], [1.992, 18.816, 8.445], [1.992, 14.388, 7.0], [0.0, 11.068, 7.0], [1.992, 7.748, 7.0], [0.0, 4.427, 7.0], [1.992, 1.107, 7.0], [0.0, 17.709, 7.0]]}, "structure_after_dft": {"cell_A": [[3.984, 0.0, 0.0], [0.0, 19.922, 0.0], [0.0, 0.0, 32.074]], "symbols": ["Bi", "I", "Bi", "O", "O", "I", "Bi", "I", "Bi", "O", "O", "I", "Bi", "I", "Bi", "O", "O", "I", "Bi", "I", "Bi", "O", "O", "I", "Bi", "I", "Bi", "O", "O", "I", "Te", "Te", "Te", "Te", "Te", "Te", "Ir", "Ir", "Ir", "Ir", "Ir", "Ir", "Te", "Te", "Te", "Te", "Te", "Te", "Te", "Te", "Te", "Te", "Te", "Te", "Ir", "Ir", "Ir", "Ir", "Ir", "Ir", "Te", "Te", "Te", "Te", "Te", "Te"], "positions_A": [[2.395, 5.416, 23.245], [4.39, 7.411, 25.097], [4.387, 7.397, 20.789], [2.397, 7.4, 22.017], [4.386, 5.414, 22.023], [2.382, 5.402, 18.92], [2.397, 9.389, 23.235], [4.391, 11.388, 25.092], [4.392, 11.39, 20.804], [2.398, 11.39, 22.017], [4.391, 9.395, 22.014], [2.409, 9.375, 18.952], [2.401, 13.38, 23.248], [4.394, 15.368, 25.103], [4.392, 15.379, 20.816], [2.401, 15.375, 22.028], [4.39, 13.381, 22.022], [2.381, 13.387, 18.946], [2.397, 17.372, 23.258], [4.391, 19.359, 25.109], [4.383, 19.367, 20.821], [2.397, 19.361, 22.043], [4.395, 17.365, 22.036], [2.435, 17.388, 18.96], [2.395, 21.362, 23.254], [4.383, 23.35, 25.108], [4.394, 23.351, 20.802], [2.388, 23.349, 22.027], [4.383, 21.358, 22.035], [2.36, 21.349, 18.974], [1.583, 16.53, 15.233], [0.248, 13.324, 15.409], [2.201, 10.097, 15.164], [0.202, 6.622, 15.245], [2.216, 3.131, 15.274], [-0.387, -0.109, 15.501], [-0.413, 15.355, 13.841], [2.276, 12.478, 13.898], [0.207, 8.925, 13.883], [2.197, 5.413, 13.896], [0.247, 1.876, 13.897], [1.562, 18.93, 13.987], [1.606, 14.496, 12.349], [0.258, 11.219, 12.551], [2.197, 7.707, 12.558], [0.215, 4.247, 12.604], [2.206, 1.037, 12.413], [-0.41, 17.738, 12.62], [1.992, 16.602, 9.757], [0.0, 13.282, 9.757], [1.992, 9.961, 9.757], [0.0, 6.641, 9.757], [1.992, 3.32, 9.757], [0.0, 0.0, 9.757], [0.0, 15.495, 8.398], [1.992, 12.175, 8.398], [0.0, 8.854, 8.398], [1.992, 5.534, 8.398], [0.0, 2.214, 8.398], [1.992, 18.816, 8.398], [1.992, 14.388, 6.959], [0.0, 11.068, 6.959], [1.992, 7.748, 6.959], [0.0, 4.427, 6.959], [1.992, 1.107, 6.959], [0.0, 17.709, 6.959]]}}, {"contact_thickness": "2 layers", "contact_strains": [0.0212, 0.0107], "area_A2": 111.13, "weight": 0.345, "values": {"electron_barrier_eV": -0.047, "hole_barrier_eV": 1.99, "work_function_of_slab_underside_eV": 5.075, "work_function_of_bare_top_face_eV": 5.007, "vacuum_level_change_on_adding_sheet_eV": -0.199, "rigid_work_of_separation_J_per_m2": 0.254, "spacing_between_outer_planes_A": 3.545}, "largest_force_eV_per_A": 0.007, "structure_from_learned_potential": {"cell_A": [[3.984, 0.0, 0.0], [0.0, 27.891, 0.0], [0.0, 0.0, 31.55]], "symbols": ["Bi", "I", "Bi", "O", "O", "I", "Bi", "I", "Bi", "O", "O", "I", "Bi", "I", "Bi", "O", "O", "I", "Bi", "I", "Bi", "O", "O", "I", "Bi", "I", "Bi", "O", "O", "I", "Bi", "I", "Bi", "O", "O", "I", "Bi", "I", "Bi", "O", "O", "I", "Te", "Te", "Te", "Te", "Te", "Te", "Te", "Te", "Ir", "Ir", "Ir", "Ir", "Ir", "Ir", "Ir", "Ir", "Te", "Te", "Te", "Te", "Te", "Te", "Te", "Te", "Te", "Te", "Te", "Te", "Te", "Te", "Te", "Te", "Ir", "Ir", "Ir", "Ir", "Ir", "Ir", "Ir", "Ir", "Te", "Te", "Te", "Te", "Te", "Te", "Te", "Te"], "positions_A": [[3.983, 27.355, 22.681], [5.972, 29.351, 24.55], [5.97, 29.356, 20.247], [3.982, 29.353, 21.454], [5.974, 27.358, 21.453], [3.986, 27.329, 18.362], [3.983, 31.347, 22.691], [5.972, 33.338, 24.549], [5.97, 33.334, 20.25], [3.982, 33.337, 21.46], [5.974, 31.344, 21.457], [3.983, 31.356, 18.344], [3.983, 35.344, 22.68], [5.972, 37.323, 24.547], [5.97, 37.336, 20.241], [3.983, 37.334, 21.454], [5.974, 35.34, 21.454], [3.986, 35.364, 18.38], [3.983, 39.331, 22.679], [5.972, 41.306, 24.549], [5.97, 41.307, 20.225], [3.982, 41.306, 21.442], [5.974, 39.326, 21.448], [3.985, 39.34, 18.296], [3.983, 43.303, 22.672], [5.972, 45.289, 24.545], [5.97, 45.291, 20.232], [3.983, 45.292, 21.457], [5.974, 43.297, 21.449], [3.984, 43.328, 18.355], [3.983, 47.282, 22.674], [5.972, 49.273, 24.55], [5.97, 49.272, 20.226], [3.983, 49.27, 21.443], [5.974, 47.285, 21.447], [3.986, 47.25, 18.321], [3.983, 51.255, 22.68], [5.972, 53.257, 24.547], [5.97, 53.246, 20.245], [3.983, 53.25, 21.46], [5.974, 51.255, 21.452], [3.984, 51.256, 18.338], [1.992, 24.396, 14.979], [-0.0, 20.937, 14.96], [1.992, 17.428, 15.038], [-0.0, 13.938, 14.959], [1.993, 10.453, 15.008], [-0.0, 6.96, 14.859], [1.994, 3.487, 14.944], [-0.001, 0.02, 14.865], [-0.001, 23.247, 13.625], [1.992, 19.737, 13.683], [-0.001, 16.28, 13.675], [1.993, 12.769, 13.664], [0.0, 9.325, 13.66], [1.993, 5.794, 13.595], [0.001, 2.354, 13.605], [1.992, 26.708, 13.64], [1.991, 22.06, 12.31], [-0.001, 18.589, 12.319], [1.991, 15.115, 12.333], [0.0, 11.63, 12.293], [1.992, 8.164, 12.294], [0.001, 4.648, 12.23], [1.993, 1.158, 12.276], [0.0, 25.553, 12.272], [1.992, 24.405, 9.663], [0.0, 20.918, 9.663], [1.992, 17.432, 9.663], [0.0, 13.946, 9.663], [1.992, 10.459, 9.663], [0.0, 6.973, 9.663], [1.992, 3.486, 9.663], [0.0, 0.0, 9.663], [0.0, 23.243, 8.356], [1.992, 19.756, 8.356], [0.0, 16.27, 8.356], [1.992, 12.784, 8.356], [0.0, 9.297, 8.356], [1.992, 5.811, 8.356], [0.0, 2.324, 8.356], [1.992, 26.729, 8.356], [1.992, 22.08, 7.0], [0.0, 18.594, 7.0], [1.992, 15.108, 7.0], [0.0, 11.621, 7.0], [1.992, 8.135, 7.0], [0.0, 4.648, 7.0], [1.992, 1.162, 7.0], [0.0, 25.567, 7.0]]}, "structure_after_dft": {"cell_A": [[3.984, 0.0, 0.0], [0.0, 27.891, 0.0], [0.0, 0.0, 31.55]], "symbols": ["Bi", "I", "Bi", "O", "O", "I", "Bi", "I", "Bi", "O", "O", "I", "Bi", "I", "Bi", "O", "O", "I", "Bi", "I", "Bi", "O", "O", "I", "Bi", "I", "Bi", "O", "O", "I", "Bi", "I", "Bi", "O", "O", "I", "Bi", "I", "Bi", "O", "O", "I", "Te", "Te", "Te", "Te", "Te", "Te", "Te", "Te", "Ir", "Ir", "Ir", "Ir", "Ir", "Ir", "Ir", "Ir", "Te", "Te", "Te", "Te", "Te", "Te", "Te", "Te", "Te", "Te", "Te", "Te", "Te", "Te", "Te", "Te", "Ir", "Ir", "Ir", "Ir", "Ir", "Ir", "Ir", "Ir", "Te", "Te", "Te", "Te", "Te", "Te", "Te", "Te"], "positions_A": [[3.977, 27.343, 22.74], [5.969, 29.35, 24.592], [5.969, 29.352, 20.31], [3.977, 29.352, 21.522], [5.969, 27.351, 21.521], [3.976, 27.325, 18.482], [3.977, 31.343, 22.75], [5.969, 33.341, 24.588], [5.969, 33.33, 20.307], [3.977, 33.333, 21.52], [5.969, 31.342, 21.522], [3.978, 31.341, 18.425], [3.977, 35.344, 22.732], [5.969, 37.328, 24.582], [5.969, 37.336, 20.293], [3.977, 37.336, 21.513], [5.969, 35.337, 21.513], [3.976, 35.354, 18.48], [3.977, 39.334, 22.729], [5.969, 41.309, 24.583], [5.969, 41.311, 20.274], [3.977, 41.31, 21.495], [5.969, 39.329, 21.504], [3.978, 39.336, 18.398], [3.977, 43.305, 22.719], [5.969, 45.288, 24.581], [5.97, 45.293, 20.274], [3.977, 45.291, 21.507], [5.969, 43.298, 21.501], [3.977, 43.328, 18.43], [3.977, 47.275, 22.723], [5.969, 49.267, 24.591], [5.969, 49.272, 20.28], [3.977, 49.269, 21.501], [5.969, 47.283, 21.505], [3.977, 47.257, 18.42], [3.977, 51.246, 22.738], [5.969, 53.252, 24.591], [5.969, 53.242, 20.3], [3.977, 53.243, 21.524], [5.969, 51.248, 21.515], [3.977, 51.248, 18.416], [1.992, 24.465, 14.92], [-0.0, 20.98, 14.927], [1.992, 17.464, 14.988], [0.0, 13.952, 14.912], [1.992, 10.463, 14.912], [0.0, 6.978, 14.8], [1.992, 3.52, 14.852], [0.0, 0.057, 14.814], [-0.0, 23.279, 13.616], [1.992, 19.776, 13.662], [-0.0, 16.294, 13.662], [1.993, 12.79, 13.621], [-0.0, 9.322, 13.582], [1.992, 5.82, 13.529], [-0.0, 2.363, 13.54], [1.992, 26.75, 13.568], [1.992, 22.087, 12.271], [-0.0, 18.602, 12.293], [1.992, 15.129, 12.288], [0.0, 11.64, 12.234], [1.992, 8.164, 12.2], [0.0, 4.661, 12.156], [1.992, 1.178, 12.187], [0.0, 25.568, 12.212], [1.992, 24.405, 9.624], [0.0, 20.918, 9.624], [1.992, 17.432, 9.624], [0.0, 13.946, 9.624], [1.992, 10.459, 9.624], [0.0, 6.973, 9.624], [1.992, 3.486, 9.624], [0.0, 0.0, 9.624], [0.0, 23.243, 8.282], [1.992, 19.756, 8.282], [0.0, 16.27, 8.282], [1.992, 12.784, 8.282], [0.0, 9.297, 8.282], [1.992, 5.811, 8.282], [0.0, 2.324, 8.282], [1.992, 26.729, 8.282], [1.992, 22.08, 6.95], [0.0, 18.594, 6.95], [1.992, 15.108, 6.95], [0.0, 11.621, 6.95], [1.992, 8.135, 6.95], [0.0, 4.648, 6.95], [1.992, 1.162, 6.95], [0.0, 25.567, 6.95]]}}], "notes_on_the_results": {"notes": ["in the first cell, the contact's top layer has distorted, by up to 0.47 Å, as in a charge density wave that fits this cell or by the sheet's pull, while the slab's bottom was held flat, so the barriers include any change that this makes in the contact", "in the second cell, the contact's top layer has distorted, by up to 0.10 Å, as in a charge density wave that fits this cell or by the sheet's pull, while the slab's bottom was held flat, so the barriers include any change that this makes in the contact", "in the second cell, the learned potential slid the contact's top layer out of its crystal's stacking, so a second start was made with that slide forbidden; once DFT had relaxed both freely, the second was 8.5 meV/Å² lower in energy, so the second is given"]}, "run_times": ["starting structure from the learned potential PET-MAD, 3 runs (66 to 90 atoms): 40 to 48 s each on 16 vCPUs (AMD EPYC, Intel Xeon).", "r²SCAN+rVV10 relaxation in our DFT code, 4 runs (66 to 90 atoms): 1,053 to 5,553 s each on 16 vCPUs (AMD EPYC, Intel Xeon).", "r²SCAN+rVV10 single point in our DFT code (66 atoms): 257 s on 16 vCPUs (AMD EPYC).", "r²SCAN+rVV10 single points on the whole and its two parts in our DFT code, 2 runs (66 to 90 atoms): 394 to 3,451 s each on 16 vCPUs (AMD EPYC, Intel Xeon).", "r²SCAN+rVV10 single point in our DFT code (90 atoms): 911 s on 60 vCPUs (Intel Xeon).", "single point in r²SCAN+rVV10, in our DFT code (36 atoms): 134 s on 8 vCPUs (Intel Xeon).", "single point in r²SCAN+rVV10, in our DFT code (48 atoms): 145 s on 16 vCPUs (Intel Xeon).", "HSE06 run on the free sheet of BiOI for its spin–orbit shifts, without the coupling, started from r²SCAN, in our DFT code (6 atoms): 30 s on 16 vCPUs (Intel Xeon).", "HSE06 run on the free sheet of BiOI for its spin–orbit shifts, with the coupling, started from r²SCAN, in our DFT code (6 atoms): 369 s on 16 vCPUs (Intel Xeon)."]}